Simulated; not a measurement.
{"formula": "NiIr5", "space_group": "Cmmm", "property": "magnetic ground state among collinear orders", "method": {"name": "r²SCAN", "program": "dft", "known_error": "On metals of V to Ni other than oxides and halides in our tests, it told rightly whether a magnet has a net moment or is an antiferromagnet in 82 of 96, made strong magnets' net moments 14% too large on average, and gave moments to 13 of 22 that have no magnetic order. Its competing phases and elements may have used any of our builds. Put on one zero, their energies agreed within 0.13 meV per atom in nine of ten, but about one magnetic run in fifty ended in another state."}, "notes": ["The moments are spins alone, and a site's is that within a sphere whose radius is about 0.4 of its atom's shortest bond.", "A label such as Ir1 counts that element's sites, in the structure's order.", "The values with spin–orbit coupling rest on a further run, with no atom moved and the spins started along c. All the others leave it out.", "The polarisation is averaged over about 0.1 eV.", "Moments that are too large can reverse the polarisation's sign, as they do in iron.", "In our tests r²SCAN made most magnetic metals' net moments too large, a few by over half. A weak moment can be several times too large, and even a large one may not be real."], "caution": "Some of these results are doubtful; see the notes after them.", "structure": {"cell": {"a": 3.813, "b": 11.397, "c": 3.793}, "sites": [["Ni", "2a", 0, 0, 0], ["Ir", "2c", 0.5, 0, 0.5], ["Ir", "4i", 0, 0.3311, 0], ["Ir", "4j", 0, 0.1636, 0.5]], "relaxed_in": "r²SCAN", "starting_structure": "a calculated one from the Alexandria database"}, "values": {"magnetic_order": "ferromagnetic", "kind_of_order_is_decided_in_this_method": false, "net_moment_μB_per_formula_unit": 1.42, "magnetisation_T": 0.2, "site_moments_μB": {"Ni": 0.68, "Ir1": 0.28, "Ir2": 0.1, "Ir3": 0.15}, "spin_polarisation_at_fermi_level_percent": 17, "with_spin_orbit": {"sizes_of_spin_moments_μB": {"Ni": 0.57, "Ir": {"from": 0.06, "to": 0.21}}, "net_spin_moment_μB_per_formula_unit": 1.09}, "without_it_on_the_same_k_points": {"sizes_of_spin_moments_μB": {"Ni": 0.63, "Ir": {"from": 0.08, "to": 0.24}}, "net_spin_moment_μB_per_formula_unit": 1.24}, "list_of_orders": [{"order": "parallel spins", "energy_meV_per_magnetic_atom": 0}, {"order": "spins opposed in none of the Ir1–Ni pairs at 2.69 Å, none of the Ni–Ni pairs at 3.79 Å, half of the Ir1–Ni pairs at 6.00 Å and all of the Ni–Ni pairs at 6.01 Å", "energy_meV_per_magnetic_atom": 3.9}, {"order": "spins opposed in 1/4 of the Ir1–Ni pairs at 2.69 Å, half of the Ni–Ni pairs at 3.79 Å, half of the Ir1–Ni pairs at 6.00 Å and 1/4 of the Ni–Ni pairs at 6.01 Å (0.2 μB on Ir)", "energy_meV_per_magnetic_atom": 9.4}]}, "ground_state": {"method": "r²SCAN", "program": "dft", "energy_above_hull_meV_per_atom": 49}, "notes_on_the_results": {"notes": ["By their coarse meshes of k-points, the list's energies can be several meV off.", "Another structure of this formula, one from Alexandria in space group Pmmn, lies 11 meV per atom below the crystal.", "The magnetic order is undecided, since the lowest states are too close to rank with confidence. One of them has opposed spins and no net moment, and the values are for another.", "No state is clearly lower than this one, of those found from 11 collinear starts. The list's distances and energies, per Ni, are from rougher runs with fewer k-points, on the structure relaxed from parallel spins. With the two compared states relaxed and with the full k-points, the best other state lies 0.4 meV per Ni lower. That is so slight that parallel spins are shown by convention. The list leaves out further states, from +19.3 up."]}}